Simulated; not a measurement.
{"formula": "ZnGa3Sb4", "space_group": "I-42m", "property": "electric field gradients and quadrupole couplings", "method": {"name": "r²SCAN+rVV10", "program": "dft", "known_error": "In our tests on 74 crystals, 83 quadrupole couplings of various elements lay typically 10% from the measured ones, and within 25% four times in five, though small ones can be far off."}, "notes": ["The gradients are for atoms at rest. Vzz is the tensor's principal value of largest size. A coupling is the size of eQVzz/h, for the isotope's tabulated quadrupole moment Q (Stone, IAEA, INDC(NDS)-0833, 2021). A site's number counts its element's sites in the structure's order.", "Spin–orbit coupling is left out, which can move the gradients at and beside Sb. In our tests it moved some heavy elements' by next to nothing, and Bi's in Bi₂Se₃ by over half."], "caution": "Some of these results are doubtful; see the notes after them.", "structure": {"cell": {"a": 6.078, "c": 12.158}, "sites": [["Zn", "2a", 0, 0, 0], ["Ga", "2b", 0, 0, 0.5], ["Ga", "4d", 0, 0.5, 0.25], ["Sb", "8i", 0.2477, 0.2477, 0.1236]], "relaxed_in": "r²SCAN+rVV10", "starting_structure": "a calculated one from the Alexandria database"}, "values": {"sites": {"Zn": {"Vzz_1e21_V_per_m2": -0.13, "asymmetry": 0.0, "isotope": "67Zn", "quadrupole_coupling_size_MHz": 0.373, "highest_NQR_line_MHz": 0.112}, "Ga1": {"Vzz_1e21_V_per_m2": -0.31, "asymmetry": 0.0, "isotope": "69Ga", "quadrupole_coupling_size_MHz": 1.28, "highest_NQR_line_MHz": 0.64}, "Ga2": {"Vzz_1e21_V_per_m2": 0.2, "asymmetry": 0.0, "isotope": "69Ga", "quadrupole_coupling_size_MHz": 0.822, "highest_NQR_line_MHz": 0.411}, "Sb": {"Vzz_1e21_V_per_m2": -8.78, "asymmetry": 0.05, "Vzz_axis": "towards a neighbouring Zn", "isotope": "121Sb", "quadrupole_coupling_size_MHz": 115, "highest_NQR_line_MHz": 34.6}}}, "ground_state": {"method": "r²SCAN+rVV10", "program": "dft", "energy_above_hull_meV_per_atom": 32, "magnetic_order": "none"}, "notes_on_the_results": {"notes": ["Among the atoms of Sb, Vzz lies along 4 different directions.", "By Löwdin's projections, Sb's p orbital along the axis of Vzz holds 1.34 electrons, and the two across it 1.10 each on average. These counts move charge from anions to cations, so they compare only between sites with like neighbours, and to about 0.03 electron. In our tests such counts followed large changes of a gradient, but not always those of about 10%.", "At Zn, Ga1 and Ga2, a coarser mesh of k-points may change the gradient by up to a quarter, or by 0.04 × 10²¹ V/m² where it is small."]}, "run_times": {"this_property": ["r²SCAN+rVV10 single point with electric field gradients, 2 runs (8 atoms): 14 s (864 k-points) and 35 s (2,025 k-points) on 16 vCPUs.", "r²SCAN+rVV10 single point (8 atoms, 392 k-points): 40 s on 4 vCPUs (AMD EPYC).", "Together these used 16 vCPU-minutes."]}}